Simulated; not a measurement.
{"formula": "CaCu2F9", "space_group": "P321", "property": "electric field gradients and quadrupole couplings", "method": {"name": "r²SCAN", "program": "dft", "known_error": "In our tests on 74 crystals, none a known magnet or with a U, 83 quadrupole couplings lay typically 10% from the measured ones, but small ones can be far off, and in four salts with nearly degenerate d orbitals Fe's Mössbauer splittings were mostly 1.6 to 3 times too large."}, "notes": ["The gradients are for atoms at rest. Vzz is the tensor's principal value of largest size. A coupling is the size of eQVzz/h, for the isotope's tabulated quadrupole moment Q (Stone, IAEA, INDC(NDS)-0833, 2021). A site's number counts its element's sites in the structure's order.", "The remaining notes are on the crystal's structure and ground state.", "r²SCAN can choose the wrong magnetic order, or give one to a crystal that really has none."], "caution": "The crystal's structure or ground state is in some doubt; see the notes after the results.", "values": {"sites": {"Ca": {"Vzz_1e21_V_per_m2": -3.21, "asymmetry": 0.44, "isotope": "43Ca", "quadrupole_coupling_size_MHz": 3.17, "highest_NQR_line_MHz": 0.666}, "Cu": {"Vzz_1e21_V_per_m2": 5.68, "asymmetry": 0.64, "Vzz_axis": "towards a neighbouring F", "isotope": "63Cu", "quadrupole_coupling_size_MHz": 30.2, "highest_NQR_line_MHz": 16.1}, "F1": {"Vzz_1e21_V_per_m2": 26.4, "asymmetry": 0.29}, "F2": {"Vzz_1e21_V_per_m2": 22.9, "asymmetry": 0.06}}}, "structure": {"cell": {"a": 4.911, "c": 7.19}, "sites": [["Ca", "1a", 0, 0, 0], ["Cu", "2d", "1/3", "2/3", 0.3521], ["F", "3f", 0.6365, 0, 0.5], ["F", "6g", 0.0352, 0.365, 0.2032]], "relaxed_in": "r²SCAN", "starting_structure": "a calculated one, made by putting other elements into a structure from the Materials Project or the Crystallography Open Database and relaxing it with the learned potential PET-OMat"}, "ground_state": {"method": "r²SCAN", "program": "dft", "energy_above_hull_meV_per_atom": 77, "magnetic_order": "antiferromagnetic"}, "notes_on_the_results": {"notes": ["By Löwdin's projections, Cu's d orbitals hold 8.74 electrons, and dxy + dx²−y² − (dxz + dyz)/2 − dz² is +0.11, with z along the axis of Vzz. These counts move charge from anions to cations, so they compare only between sites with like neighbours, and to about 0.03 electron. A positive imbalance makes Vzz more positive, but uneven p orbitals, which aren't counted, often outweigh it.", "The gradients are those of the magnetic state, whose order, uneven filling of the orbitals or slight distortion can give a site a gradient or an asymmetry that the structure's symmetry forbids. Where it makes a site's atoms differ, the largest is given. Vzz runs from +21.1 to +26.4 at F1 and from +18.3 to +22.9 at F2. An NQR line leaves out the hyperfine field of that order, which would split it.", "The remaining notes are on the crystal's structure and ground state.", "In its magnetic order, a distortion strains the crystal by up to 2.0% and shifts atoms by up to 0.06 Å, which is averaged out in the structure that is given.", "Without a U, the gap in r²SCAN of a compound with moments on an open d shell can be several times too narrow."]}, "run_times": {"this_property": ["r²SCAN single point with electric field gradients (24 atoms, 144 k-points, spin-polarised): 47 s on 16 vCPUs (AMD EPYC).", "r²SCAN single point (24 atoms, 144 k-points, spin-polarised): 57 s on 16 vCPUs (AMD EPYC).", "Together these used 28 vCPU-minutes."]}}